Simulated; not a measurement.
{"step": "Co(EtCp)2* → Co(cyclo[C(CHCH3)CHCHCHCH])(EtCp)* + H*", "covered_by": "CH3*, 6 in the cell, or 4.0 a nm²", "abbreviations": {"EtCp": "ethylcyclopentadienyl, C7H9"}, "face": "CoSi₂(111)", "about": "Part of a network of reactions for the thermal atomic layer deposition of CoSi2 on itself. The slab was cut from the crystal at rev-vdW-DF2's lattice (a = 5.349 Å), and is 10.7 Å thick, with its lowest 50% of atoms held and Si outermost. In rev-vdW-DF2 it had the lowest surface energy of 18 endings of 9 low-index faces that aren't polar, each in its smallest cell, at chemical potentials midway between those of the film's equilibria with its two neighbouring solids. In rev-vdW-DF2's tests of this slab with Cl, CO and an adatom, a finer k-mesh than the energies' moved an energy of adsorption by up to 0.02 eV (1.6%), a wider cell (where the site was the same) by 0.01 eV (1.2%), and more held layers by 0.09 eV (7.5%), where the percentages are of those energies' mean size.", "method": "Plane-wave PAW DFT in our DFT code. rev-vdW-DF2 made the structures and vibrations, from starts that learned potentials proposed, and r²SCAN+rVV10, optB88-vdW and RPBE are single points on those structures. optB88-vdW is close kin to rev-vdW-DF2, so their agreement shows little. RPBE has no dispersion, so it binds large fragments too weakly, to the slab and to each other. A star marks what is adsorbed. Energies are electronic, with no zero-point energy unless they say so. PET-MAD ran with D3 dispersion. The slab is Co48Si96, with its lowest 72 atoms held, in a cell of 1.49 nm² by 32.5 Å, with a dipole correction. Its k-mesh is 2×2 shifted for structures and 3×3 shifted for energies, which are extrapolated from a Gaussian smearing of 0.2 eV. Each energy had a search for lower electronic states. rev-vdW-DF2's also tested for a magnet, and the other methods have spin only where it found one. In a bond or a structure the slab's atoms are marked (s) and the layer's (l), and z is from the slab's highest atom under the layer alone. Atoms count as bonded within 1.22 times the sum of their covalent radii plus 0.1 Å, and hollows of different stacking aren't told apart. Wavenumbers are with the slab held still, so by the reduced mass the stretch of a bond to one of its atoms is too low, by up to about half where that atom is much the lighter. The layer is held still too, so the stretch of a heavy atom's bond to one of its light atoms can be several times too low. The layer's copies are spectators, and whatever the equation names is added to them. Every structure has that same count, which stay whole on the slab but are arranged anew, and its energy is taken against the layer alone, as its own search arranged it, which needn't be the lowest way. What is added can squeeze the spectators into the rest of a small cell, which can cost more than on a wide face at this coverage. Only a metal atom that is added, bare or in a complex, may bond to spectators, and not if one of its ligands is their like. Any other bond to one counts as another species, and so as another step. Whether such a layer would form, or last at a process's temperature, isn't tested here. Each reactant and product is at its lowest found, in a cell of its own with the whole layer. But Co(EtCp)2* was sought by landing the free molecule, so a lower form may lie behind a barrier. A path may pass through such a form, and the values still count from the given one.", "the_layer_alone_in_rev-vdW-DF2": {"copies_by_their_bonds": {"C to 1 Si": 6}}, "search": "The learned potential PET-MAD began 18 scans and 40 guesses with the bonds half made, tried tops in 112 further arrangements of the spectators, and refined the lowest. DFT tried 3 of its lowest paths, and a lower one may exist. Moves between sites, of the spectators too, are taken to be faster than the step.", "known_errors": ["Against 15 barriers of small molecules on Ru, Rh, Ir and NiAl, derived from measurements (three are those of functionals that match molecular beams, one of them RPBE), the mean absolute error was 0.41 eV (46% of the mean size) in rev-vdW-DF2, 0.50 (55%) in r²SCAN+rVV10, 0.35 (39%) in optB88-vdW and 0.16 (18%) in RPBE. On average rev-vdW-DF2 put the 7 from the gas 0.56 eV (77%) too low, the 5 splittings on the surface 0.29 eV (31%) too low and the 3 recombinations 0.28 eV (22%) too high. In rev-vdW-DF2, 29 differences between them of over 0.2 eV (0.87 on average) were 58% off, and 86% had the right sign. So rev-vdW-DF2 missed our pass mark (0.2 eV and 25%, with differences under 50% off and 85% right in sign). RPBE met it. Trends between faces are barely tested. No measured case had a halogen, a precursor or a large ligand, or was on Mo or a silicide.", "In all 26 whole reactions that were checked against tabulated enthalpies (of metal halides, carbonyls and RuO₄), all four methods put the way from the gaseous precursor to the film too far uphill, by a mean 1.6 to 1.9 eV a molecule (47% to 57% of the mean size). Their spread doesn't show this error, and how it's shared among the steps is unknown.", "That check is of clean faces. Among spectators only two values were checked, water's binding among O on Ru and CO's barrier to burning among O on Rh (with 0.44 of a layer, against the measured 0.5), and the mean absolute error was 0.18 eV (20% of the mean size) in rev-vdW-DF2, 0.33 (37%) in r²SCAN+rVV10, 0.18 (21%) in optB88-vdW and 0.27 (30%) in RPBE. These are too few for a pass.", "A lower arrangement may exist. A fragment that is no step's reactant has seldom had such a start.", "Of 161 random states and tops on covered faces, a search twice as long from another seed found one lower by over 0.1 eV for 29 (18%), by 1.12 eV at most, and only a higher one for 25. It found one for 1 of the 2 that had none.", "In 14 random cases with no spin in the narrower cells, VASP's r²SCAN+rVV10 gave the saddles' heights over their two ends within 0.008 eV of this program's on average (1.0% of their mean size), and 0.04 eV at worst."], "outcome": "The top is a saddle that was converged on DFT's forces, with a negative curvature along its mode. DFT relaxations from its two sides gave the structures before and after it. Those could stop at 0.05 eV/Å, so either may be a shelf and no true minimum.", "top_above_the_reactants_eV": {"covered": {"rev-vdW-DF2": 1.13, "r²SCAN+rVV10": 1.17, "optB88-vdW": 1.19, "RPBE": 1.2, "range": "0.07 eV, 6% of their mean size (0.06 eV without RPBE)"}, "clean": {"rev-vdW-DF2": 1.3, "r²SCAN+rVV10": 1.34, "optB88-vdW": 1.38, "RPBE": 1.59}}, "top_above_the_free_molecule_eV": {"covered": {"rev-vdW-DF2": -0.13, "r²SCAN+rVV10": 0.13, "optB88-vdW": -0.34, "RPBE": 1.52, "range": "1.86 eV, 351% of their mean size (0.47 eV without RPBE)", "signs": "differ"}, "clean": {"rev-vdW-DF2": -0.55, "r²SCAN+rVV10": -0.62, "optB88-vdW": -0.57, "RPBE": 1.03}}, "rise_of_the_top_from_the_clean_face_eV": {"rev-vdW-DF2": 0.42, "r²SCAN+rVV10": 0.75, "optB88-vdW": 0.23, "RPBE": 0.49, "range": "0.52 eV, 110% of their mean size (0.52 eV without RPBE)", "signs": "agree"}, "rates": {"about": "By transition-state theory, at kT/h over the highest in free energy of the top and the two sides, with no tunnelling, diffusion or count of equivalent paths. Where two fragments meet, a constant is per site, and is to be multiplied by both coverages. The adsorbate's atoms vibrate harmonically on a rigid slab, with imaginary modes and those under 50 cm⁻¹ raised to that, which understates the entropy of what is loosely bound. They leave out the layer's own vibrations and the entropy of its arrangements. The products apart have no energy here, so no rise to them is counted.", "°C": [200, 300, 400], "forward": {"rev-vdW-DF2_zero_point_change_to_the_top_eV": -0.22, "rev-vdW-DF2_prefactor_over_the_top_at_300_°C_per_s": "4.9e+12", "log10_rate_constant_per_s": {"rev-vdW-DF2": [3.0, 4.7, 6.0], "r²SCAN+rVV10": [2.6, 4.4, 5.7], "optB88-vdW": [2.3, 4.2, 5.5], "RPBE": [2.2, 4.1, 5.4], "range": [0.8, 0.6, 0.6], "range_without_RPBE": [0.7, 0.5, 0.5]}}, "from_the_gas": {"about": "Of an ideal gas that is trapped at every collision, and then either leaves or takes this step, on 15 sites a nm². It assumes a free way to where the path begins, which may be a ready hole in the layer, so the real chance may be orders of magnitude lower.", "collisions_per_site_and_s_at_10_Pa": [5200.0, 4700.0, 4300.0], "log10_chance_per_collision_if_the_way_in_is_free": {"rev-vdW-DF2": [-3.7, -4.0, -4.2], "r²SCAN+rVV10": [-6.4, -6.3, -6.1], "optB88-vdW": [-1.5, -2.2, -2.7], "RPBE": [-21.2, -18.5, -16.5], "range": [19.7, 16.3, 13.8], "range_without_RPBE": [4.9, 4.1, 3.4]}}}, "in_rev-vdW-DF2": {"apart": {"Co(EtCp)2*": "no bond to the slab"}, "along_the_path": {"before": {"eV_against_the_top_on_the_structures_mesh": -1.13, "parting_C22–H23_Å": 1.11, "bonded": "no bond to the slab"}, "top": {"eV_against_the_top_on_the_structures_mesh": 0.0, "parting_C22–H23_Å": 1.76, "bonded": "H to 1 Co"}, "after": {"eV_against_the_top_on_the_structures_mesh": -0.18, "parting_C22–H23_Å": 2.66, "bonded": "H to 1 Co and 1 Si"}}, "at_the_top": {"bonds_to_the_slab_Å": {"H23–Co(s)": [1.71]}, "own_bonds_Å": {"C2–C6": 1.53, "Co1–C9": 2.07, "C6–C9": 1.5, "Co1–C10": 2.06, "C9–C10": 1.43, "Co1–C12": 2.04, "C10–C12": 1.43, "Co1–C14": 2.05, "C12–C14": 1.43, "Co1–C16": 2.04, "C9–C16": 1.44, "C14–C16": 1.43, "C18–C22": 1.5, "Co1–C25": 2.24, "C22–C25": 1.4, "Co1–C26": 2.06, "C25–C26": 1.45, "Co1–C28": 2.01, "C26–C28": 1.43, "Co1–C30": 2.0, "C28–C30": 1.43, "Co1–C32": 2.06, "C25–C32": 1.45, "C30–C32": 1.43}, "bader_charge_e": 0.12, "bader_charges_e": {"Co1": 0.68, "C2": 0.04, "C6": 0.07, "C9": -0.08, "C10": -0.11, "C12": -0.11, "C14": -0.1, "C16": -0.12, "C18": 0.03, "C22": -0.04, "C25": -0.03, "C26": -0.11, "C28": -0.11, "C30": -0.09, "C32": -0.13}, "work_function_eV": {"the_layer_alone": 4.39, "with_it": 3.33}, "wavenumbers_cm-1": "654i 25 32 39 43 47 50 67 89 120 148 166 175 192 222 223 261 311 337 349 381 401 427 433 462 488 563 569 575 582 624 629 655 745 766 795 804 811 820 822 835 852 856 869 878 884 890 902 967 982 1010 1015 1019 1035 1040 1041 1044 1048 1059 1078 1185 1196 1217 1245 1250 1299 1303 1337 1347 1356 1358 1366 1374 1384 1388 1419 1423 1428 1446 1454 1462 1518 2882 2910 2939 2951 2955 2972 3014 3020 3025 3120 3127 3127 3132 3135 3140 3141 3150", "to_the_nearest_spectators_Å": ["H33–H(l) 2.39", "H24–H(l) 2.44", "H29–H(l) 2.44"], "structure_Å": "Co1 0.00 0.00 4.78; C2 -3.31 1.69 5.43; H3 -2.95 2.61 5.91; H4 -2.93 1.67 4.40; H5 -4.41 1.74 5.39; C6 -2.86 0.45 6.21; H7 -3.27 0.50 7.24; H8 -3.29 -0.46 5.75; C9 -1.37 0.27 6.31; C10 -0.68 -0.97 6.47; H11 -1.15 -1.95 6.47; C12 0.73 -0.71 6.54; H13 1.51 -1.46 6.63; C14 0.92 0.71 6.47; H15 1.88 1.23 6.48; C16 -0.37 1.31 6.30; H17 -0.55 2.37 6.17; C18 2.22 3.01 3.09; H19 3.10 3.53 2.68; H20 1.34 3.45 2.62; H21 2.18 3.24 4.17; C22 2.31 1.53 2.85; H23 2.40 1.53 1.09; H24 3.28 1.06 3.01; C25 1.19 0.70 3.02; C26 1.18 -0.73 3.26; H27 2.07 -1.34 3.38; C28 -0.16 -1.22 3.19; H29 -0.47 -2.26 3.26; C30 -1.03 -0.09 3.07; H31 -2.11 -0.12 2.99; C32 -0.21 1.09 3.05; H33 -0.59 2.11 3.02; Co(s) 2.20 2.05 -0.53; H(l) -2.70 2.83 2.16; H(l) 5.44 1.94 2.27; H(l) 0.12 -4.41 2.26"}}, "notes": ["In RPBE the reactant lies above the free molecule at this structure, so barriers and rates from that state mean little there."], "doubts": ["The barrier to getting through the layer from the gas has no estimate here, and may be what limits this step.", "Some of these results are doubtful; see the notes after them."], "notes_on_the_results": {"doubts": ["Co(EtCp)2* has no bond to the surface, but a Bader charge of +0.42 e in rev-vdW-DF2. The energy of such a transfer of charge depends on the cell's area, and these functionals tend to overstate it.", "Co(EtCp)2* on the clean face has no bond to the surface, but a Bader charge of +0.62 e in rev-vdW-DF2. The energy of such a transfer of charge depends on the cell's area, and these functionals tend to overstate it."]}, "run_times": ["a search for a fragment's layers with the learned potential PET-MAD (224 atoms): 6,232 s on 16 vCPUs (AMD EPYC).", "anneals by molecular dynamics, and relaxations with a learned potential, and not DFT (168 atoms): 100 s on one shared H100.", "relaxations with a learned potential, and not DFT (168 atoms): 1 s on one shared H100.", "rev-vdW-DF2 relaxation of a slab in our DFT code, 5 runs (168 atoms): 196 to 982 s each on 16 vCPUs (AMD EPYC, Intel Xeon).", "rev-vdW-DF2 single point on a slab in our DFT code, with a search for lower electronic states, 3 runs (168 atoms): 81 to 915 s each on 16 vCPUs (AMD EPYC, Intel Xeon).", "a search for a fragment's poses with the learned potential PET-MAD (177 atoms): 1,733 s on 16 vCPUs (AMD EPYC).", "a search for a step's saddles with the learned potential PET-MAD, 2 runs (177 to 201 atoms): 2,942 to 3,114 s each on 16 vCPUs (AMD EPYC).", "a search for a fragment's poses among spectators with the learned potential PET-MAD (201 atoms): 1,494 s on 16 vCPUs (Intel Xeon).", "rev-vdW-DF2 search for a saddle and its ends in our DFT code, with the learned potential PET-MAD choosing the steps (201 atoms): 2,604 s on 16 vCPUs (AMD EPYC).", "r²SCAN+rVV10 single point on a slab in our DFT code, with a search for lower electronic states (168 atoms): 334 s on 16 vCPUs (AMD EPYC).", "optB88-vdW single point on a slab in our DFT code, with a search for lower electronic states (168 atoms): 110 s on 16 vCPUs (AMD EPYC).", "RPBE single point on a slab in our DFT code, with a search for lower electronic states (168 atoms): 176 s on 16 vCPUs (Intel Xeon).", "rev-vdW-DF2 single point on a slab in our DFT code, with a search for lower electronic states (201 atoms): 413 s on 32 vCPUs (AMD EPYC).", "r²SCAN+rVV10 single point on a slab in our DFT code, with a search for lower electronic states (201 atoms): 198 s on 32 vCPUs (AMD EPYC).", "optB88-vdW single point on a slab in our DFT code, with a search for lower electronic states (201 atoms): 67 s on 32 vCPUs (AMD EPYC).", "RPBE single point on a slab in our DFT code, with a search for lower electronic states (201 atoms): 56 s on 32 vCPUs (AMD EPYC).", "rev-vdW-DF2 force constants of an adsorbate by finite differences in our DFT code, 6 runs (201 atoms): 1,036 to 2,040 s each on 16 vCPUs (AMD EPYC, Intel Xeon)."]}